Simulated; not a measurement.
{"material": "amorphous SiO₂/largely crystalline HfO₂ with an oxide layer of 75% Ho and 25% U", "family": "dipole layers between amorphous silica and largely crystalline hafnia", "design": {"dopant": "U", "codopant": "Ho", "share": 75}, "added_cations_1e14_per_cm2": {"Ho": 5.44, "U": 1.81}, "method": "Learned potentials made this structure. NEP89 quenched the two films, and PET-MAD relaxed them, and then, with every mass set to 25 u, melted the middle of the stack at 5000 K, held it at 3200 K for 4.5 ps, cooled it to 1400 K in 9 ps and then to 100 K, and relaxed it. r²SCAN in our DFT code at 500 eV (PAW, Γ point, dipole correction) then relaxed it for up to 12 steps, towards 0.12 eV/Å. Atoms tagged 0 stayed where the potentials put them, and those tagged 2 moved as one body. The undoped stacks' and crystalline oxides' values were calculated beforehand in our DFT code, with the same PAW files. A threshold shift is the vacuum step of a blank, which is the same stack with a layer of HfO₂, less this stack's. The learned potential is poor for open 4f shells, so it melted Y in place of Ho, and only the DFT relaxation tells the two apart. There Ho is trivalent, with its 4f electrons held in the core, so their levels are left out of the gap.", "check_against_measurements": "This method missed its check: for six elements, differences between mean shifts were 0.32 V off, where 0.25 was allowed and predicting no change gives 0.44. That supports a large change's direction, and not its size. The other quantities are unchecked. No measured shift was compared for Ho. No measured shift was compared for U.", "limits": "There is no silicon channel, gate metal or fixed charge, and the layer was put at the interface by hand. The potentials have no explicit long-range electrostatics. PET-MAD's energies favour large dipoles more than r²SCAN's do, so it probably exaggerates differences between layers. The slab's free faces can set its gap. The melt's height is fixed by an assumed volume for each oxide, which the added thickness mostly repeats.", "note": "This is one small glass. Its step scatters from glass to glass by 0.6 to 1.2 V, depending on the layer, so only the mean of many is a prediction. A state's shares are as our DFT code divides it among the atoms, and another division would give other shares.", "caution": "Some of these results are doubtful; see the notes after them.", "zero_of_the_shifts": "The blank only adds HfO₂ to HfO₂, which should shift nothing, yet its vacuum step lies 0.26 ± 0.05 V from that of the stack with no layer, for an unknown cause. So the zero of these shifts is unsure by about that much, and those from the blank were mostly more negative than the measured ones. This layer's mean shift is negative from the blank and positive from the stack with no layer, so the calculation doesn't show which way it moves a threshold.", "threshold_shift_of_all_cells_V": {"mean": -0.225, "standard_error": 0.073, "cells": 126, "mean_from_the_stack_with_no_layer": 0.042}, "r2SCAN": {"vacuum_step_hafnia_less_silica_eV": -0.412, "slab_gap_eV": 1.041, "highest_filled_state_shares": {"Si": 0.0, "O": 0.95, "Hf": 0.05, "Ho": 0.0, "U": 0.0}, "lowest_empty_state_shares": {"Si": 0.0, "O": 0.11, "Hf": 0.0, "Ho": 0.0, "U": 0.88}, "threshold_shift_V": -0.961, "largest_force_left_eV_per_angstrom": 0.105, "dopants": {"Ho": {"effective_coordination_number": 5.17, "oxygen_bond_angstrom": 2.252, "share_of_its_oxygens_on_Si": 0.46, "share_of_its_oxygens_on_Hf": 0.57}, "U": {"effective_coordination_number": 4.93, "oxygen_bond_angstrom": 2.074, "share_of_its_oxygens_on_Si": 0.36, "share_of_its_oxygens_on_Hf": 0.45}}, "Si_O_Si_bridges": 41, "oxygens_on_one_Si": 15, "O_O_bonds": 0}, "structure_from_the_learned_potentials": {"cell_angstrom": [10.5, 10.5, 29.0], "elements": "Si Si Si O Si O Si O O O O Si Si Si Si O O Si O Si Si O O Si O Si O O Si O O Si O Si O Si Si O Si Si Si O O O O O O O O Si O O O O Si O O O O O O O O O O O O O O O O O O Hf Hf O O O O O O O O O Hf O O O O O O O O Hf O O O Hf O Hf O O Hf O Hf Hf Hf O O O Hf O O Hf Hf O O Hf O O Hf Hf O O O Hf Hf O O Hf Hf O Hf O O O O Hf Hf O O Hf O O Ho O O O O O O O Ho U O O Ho O O Ho O Ho O Ho O O U", "tags": "10111100011101110101110110100110100001000111000001010100100100000101011121111211211122212221211122121122112222222211222211212111121121211212122111111111111111111111111", "positions_angstrom": [[3.196, 7.309, 11.183], [4.583, 10.281, 6.02], [5.681, 5.872, 10.969], [0.761, 1.054, 10.687], [1.958, 8.026, 15.332], [8.111, 3.814, 9.995], [7.96, 3.932, 8.406], [3.571, 0.845, 5.262], [2.392, 4.998, 7.524], [3.044, 2.792, 10.844], [5.89, 6.745, 9.627], [8.716, 5.991, 11.624], [2.43, 1.911, 5.779], [2.335, 1.294, 10.931], [4.662, 2.873, 10.424], [3.091, 0.547, 9.713], [4.439, 0.126, 7.623], [7.46, 9.843, 14.679], [9.932, 1.533, 7.278], [8.812, 3.992, 13.75], [10.016, 10.454, 10.882], [7.043, 6.042, 11.938], [4.771, 2.489, 8.8], [0.477, 7.92, 12.641], [5.289, 4.346, 10.65], [3.667, 1.329, 8.424], [3.11, 6.685, 9.668], [2.744, 3.464, 5.351], [8.448, 7.494, 6.577], [8.868, 6.511, 10.099], [2.615, 0.752, 12.432], [3.612, 7.319, 6.307], [9.59, 7.119, 12.406], [7.721, 10.218, 5.838], [0.664, 5.128, 5.658], [2.115, 6.365, 8.355], [6.062, 6.389, 8.045], [4.305, 10.017, 17.864], [2.249, 4.91, 5.899], [8.604, 1.15, 8.132], [9.87, 1.815, 5.674], [7.465, 3.108, 13.392], [10.07, 8.97, 10.07], [9.247, 4.569, 12.24], [9.361, 3.34, 5.337], [0.924, 1.578, 5.21], [7.606, 2.42, 7.947], [9.434, 7.773, 7.854], [8.337, 8.736, 5.536], [9.916, 7.507, 9.336], [4.711, 6.505, 7.185], [5.532, 1.852, 11.319], [7.852, 10.403, 7.451], [9.152, 0.698, 12.103], [9.651, 4.77, 6.08], [9.295, 4.494, 7.653], [0.704, 6.55, 9.11], [6.132, 10.405, 5.493], [3.072, 6.178, 5.251], [3.053, 6.846, 15.35], [4.128, 8.732, 5.721], [7.008, 7.414, 7.27], [8.808, 6.131, 5.746], [6.715, 4.896, 8.035], [2.352, 7.602, 7.316], [5.019, 8.486, 13.967], [8.712, 0.802, 5.095], [3.677, 8.835, 11.556], [2.51, 1.845, 7.406], [8.909, 0.788, 9.699], [8.342, 5.298, 14.584], [4.046, 5.123, 20.298], [8.587, 1.659, 23.832], [6.858, 4.912, 17.513], [8.529, 6.925, 19.777], [0.753, 7.757, 14.238], [2.46, 5.733, 18.384], [8.557, 3.41, 21.877], [9.956, 3.002, 14.354], [7.104, 6.792, 16.493], [0.902, 8.645, 23.905], [9.65, 7.322, 18.178], [0.861, 3.607, 18.761], [9.636, 2.304, 17.478], [4.711, 5.147, 22.362], [8.59, 8.652, 23.841], [8.554, 10.399, 21.885], [6.882, 6.163, 19.055], [5.831, 3.401, 22.065], [3.341, 1.652, 23.844], [8.56, 6.91, 21.876], [1.775, 10.478, 18.056], [0.587, 6.904, 22.076], [0.486, 8.82, 18.458], [7.128, 0.706, 18.554], [7.121, 2.582, 16.461], [3.343, 8.643, 23.832], [7.301, 6.901, 23.458], [8.863, 4.786, 17.528], [9.967, 5.156, 22.363], [5.361, 4.854, 15.572], [0.616, 5.184, 15.848], [7.296, 3.405, 23.458], [3.308, 6.881, 21.884], [0.625, 3.449, 16.625], [3.535, 6.947, 19.652], [9.967, 8.65, 22.374], [3.302, 10.404, 21.887], [3.302, 3.392, 21.878], [3.341, 5.138, 23.838], [9.968, 1.653, 22.37], [0.9, 1.654, 23.9], [0.898, 5.153, 23.896], [7.298, 10.403, 23.466], [3.672, 5.466, 16.658], [4.626, 8.684, 20.166], [0.579, 3.403, 22.079], [2.052, 10.399, 23.475], [6.152, 8.648, 23.889], [0.58, 10.4, 22.092], [8.314, 0.99, 16.876], [5.647, 2.173, 18.606], [6.146, 5.152, 23.887], [9.485, 10.148, 18.043], [8.588, 5.16, 23.828], [3.407, 10.285, 19.683], [8.504, 10.353, 19.826], [3.21, 1.843, 18.724], [4.918, 1.307, 20.256], [2.05, 6.895, 23.468], [2.849, 3.847, 19.115], [9.616, 5.218, 20.258], [4.71, 1.652, 22.367], [9.877, 8.764, 20.272], [6.148, 1.658, 23.891], [2.138, 8.509, 19.624], [2.675, 3.628, 16.854], [4.719, 8.647, 22.365], [9.29, 3.451, 19.317], [5.826, 10.402, 22.081], [7.239, 3.365, 19.044], [2.051, 3.399, 23.466], [5.833, 6.897, 22.067], [9.566, 1.625, 20.23], [6.123, 8.474, 17.879], [4.443, 6.441, 11.866], [1.356, 1.591, 15.698], [4.548, 6.949, 17.828], [2.608, 9.507, 15.012], [1.052, 8.088, 16.662], [6.938, 9.86, 16.243], [4.882, 4.06, 18.106], [0.122, 0.898, 13.822], [3.022, 0.839, 16.687], [6.444, 0.302, 13.807], [1.717, 7.184, 11.863], [7.704, 2.196, 11.334], [4.042, 1.105, 14.493], [7.388, 8.686, 19.619], [9.542, 6.532, 16.14], [8.879, 0.238, 14.98], [5.822, 2.495, 14.804], [7.786, 8.362, 14.192], [6.481, 6.624, 14.412], [0.363, 9.523, 12.344], [4.795, 1.739, 16.71], [4.18, 10.027, 13.269]]}, "structure_after_r2SCAN": {"cell_angstrom": [10.5, 10.5, 29.0], "elements": "Si Si Si O Si O Si O O O O Si Si Si Si O O Si O Si Si O O Si O Si O O Si O O Si O Si O Si Si O Si Si Si O O O O O O O O Si O O O O Si O O O O O O O O O O O O O O O O O O Hf Hf O O O O O O O O O Hf O O O O O O O O Hf O O O Hf O Hf O O Hf O Hf Hf Hf O O O Hf O O Hf Hf O O Hf O O Hf Hf O O O Hf Hf O O Hf Hf O Hf O O O O Hf Hf O O Hf O O Ho O O O O O O O Ho U O O Ho O O Ho O Ho O Ho O O U", "tags": "10111100011101110101110110100110100001000111000001010100100100000101011121111211211122212221211122121122112222222211222211212111121121211212122111111111111111111111111", "positions_angstrom": [[3.274, 7.357, 11.131], [4.583, 10.281, 6.02], [5.716, 5.86, 10.96], [0.721, 1.111, 10.607], [2.152, 8.086, 15.111], [8.084, 3.779, 9.997], [7.96, 3.932, 8.406], [3.571, 0.845, 5.262], [2.392, 4.998, 7.524], [3.007, 2.831, 10.804], [5.9, 6.738, 9.623], [8.772, 6.007, 11.566], [2.43, 1.911, 5.779], [2.291, 1.334, 10.898], [4.626, 2.876, 10.421], [3.079, 0.565, 9.712], [4.439, 0.126, 7.623], [7.572, 9.872, 14.45], [9.932, 1.533, 7.278], [8.887, 4.016, 13.606], [10.015, 10.465, 10.839], [7.095, 6.03, 11.904], [4.771, 2.489, 8.8], [0.529, 7.978, 12.556], [5.308, 4.323, 10.695], [3.667, 1.329, 8.424], [3.141, 6.68, 9.642], [2.744, 3.464, 5.351], [8.448, 7.494, 6.577], [8.851, 6.524, 10.044], [2.511, 0.77, 12.393], [3.612, 7.319, 6.307], [9.673, 7.14, 12.314], [7.721, 10.218, 5.838], [0.664, 5.128, 5.658], [2.115, 6.365, 8.355], [6.062, 6.389, 8.045], [4.357, 10.065, 17.552], [2.249, 4.91, 5.899], [8.604, 1.15, 8.132], [9.87, 1.815, 5.674], [7.56, 3.117, 13.226], [10.065, 8.992, 10.015], [9.376, 4.611, 12.136], [9.361, 3.34, 5.337], [0.924, 1.578, 5.21], [7.606, 2.42, 7.947], [9.434, 7.773, 7.854], [8.337, 8.736, 5.536], [9.924, 7.518, 9.323], [4.711, 6.505, 7.185], [5.444, 1.81, 11.33], [7.852, 10.403, 7.451], [9.152, 0.728, 12.047], [9.651, 4.77, 6.08], [9.295, 4.494, 7.653], [0.714, 6.557, 9.121], [6.132, 10.405, 5.493], [3.072, 6.178, 5.251], [3.204, 6.872, 15.021], [4.128, 8.732, 5.721], [7.008, 7.414, 7.27], [8.808, 6.131, 5.746], [6.715, 4.896, 8.035], [2.352, 7.602, 7.316], [5.136, 8.562, 13.732], [8.712, 0.802, 5.095], [3.783, 8.894, 11.425], [2.51, 1.845, 7.406], [8.876, 0.768, 9.683], [8.379, 5.319, 14.426], [4.18, 5.18, 19.996], [8.704, 1.698, 23.526], [6.996, 4.974, 17.246], [8.666, 6.972, 19.465], [0.806, 7.869, 14.155], [2.558, 5.731, 18.114], [8.673, 3.448, 21.571], [10.039, 3.056, 14.245], [7.179, 6.866, 16.248], [1.019, 8.684, 23.599], [9.778, 7.416, 17.846], [0.981, 3.636, 18.484], [9.697, 2.385, 17.224], [4.828, 5.186, 22.056], [8.707, 8.69, 23.535], [8.671, 10.437, 21.579], [6.999, 6.214, 18.78], [5.948, 3.439, 21.759], [3.458, 1.69, 23.538], [8.676, 6.948, 21.57], [1.87, 10.633, 17.877], [0.703, 6.942, 21.77], [0.602, 8.921, 18.189], [7.229, 0.778, 18.281], [7.205, 2.701, 16.217], [3.459, 8.681, 23.526], [7.417, 6.939, 23.152], [9.001, 4.868, 17.226], [10.084, 5.194, 22.057], [5.43, 4.889, 15.256], [0.79, 5.296, 15.638], [7.412, 3.444, 23.152], [3.424, 6.92, 21.578], [0.684, 3.534, 16.373], [3.633, 6.997, 19.352], [10.084, 8.689, 22.069], [3.418, 10.443, 21.581], [3.419, 3.43, 21.572], [3.457, 5.177, 23.532], [10.084, 1.692, 22.064], [1.017, 1.692, 23.594], [1.014, 5.192, 23.59], [7.415, 10.441, 23.16], [3.721, 5.484, 16.39], [4.756, 8.72, 19.823], [0.696, 3.442, 21.773], [2.168, 10.437, 23.169], [6.268, 8.687, 23.583], [0.697, 10.439, 21.786], [8.403, 1.065, 16.616], [5.787, 2.258, 18.354], [6.263, 5.19, 23.581], [9.598, 10.233, 17.742], [8.704, 5.198, 23.523], [3.519, 10.32, 19.417], [8.598, 10.39, 19.536], [3.361, 1.914, 18.487], [5.057, 1.348, 19.966], [2.167, 6.933, 23.163], [2.965, 3.887, 18.917], [9.749, 5.274, 19.947], [4.827, 1.691, 22.062], [9.989, 8.811, 19.966], [6.265, 1.696, 23.585], [2.254, 8.576, 19.356], [2.762, 3.572, 16.538], [4.835, 8.685, 22.059], [9.416, 3.477, 19.084], [5.943, 10.44, 21.775], [7.366, 3.451, 18.784], [2.168, 3.438, 23.16], [5.949, 6.936, 21.761], [9.695, 1.648, 19.934], [6.19, 8.508, 17.615], [4.49, 6.467, 11.844], [1.401, 1.575, 15.503], [4.623, 6.975, 17.512], [2.825, 9.548, 14.709], [1.389, 8.183, 16.511], [7.002, 9.914, 15.991], [4.967, 4.112, 17.798], [0.226, 0.961, 13.632], [3.11, 0.989, 16.484], [6.538, 0.29, 13.528], [1.803, 7.276, 11.822], [7.64, 2.108, 11.265], [4.171, 1.259, 14.205], [7.516, 8.724, 19.281], [9.656, 6.588, 15.864], [8.974, 0.276, 14.752], [5.864, 2.739, 14.619], [7.9, 8.385, 13.982], [6.528, 6.712, 14.222], [0.36, 9.567, 12.232], [4.927, 1.78, 16.45], [4.349, 10.15, 13.093]]}, "notes_on_the_results": {"known_limit": "Where our DFT code holds a lanthanide's 4f shell in the core, it uses pslibrary's PAW files with an added f projector. That projector was set by agreement with VASP, so a repeat in VASP isn't wholly independent. "}, "run_times": ["melt and quench of 2 cells with the learned potential PET-MAD, 64 runs (167 atoms): 2,405 to 5,706 s each on 4 vCPUs (AMD EPYC, Intel Xeon).", "r²SCAN relaxation in our DFT code, 128 runs (167 atoms): 357 to 2,439 s each on 16 vCPUs (AMD EPYC, Intel Xeon).", "HSE06 single point in our DFT code, 4 runs (167 atoms): 671 to 1,507 s each on 16 vCPUs (AMD EPYC, Intel Xeon)."]}